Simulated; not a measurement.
{"formula": "W5MnIr6", "space_group": "Immm", "property": "orbital make-up of the electronic states", "method": {"name": "r²SCAN, with Löwdin's projections of the states", "program": "our DFT code", "known_error": "In our tests on 61 crystals, our DFT code and VASP agreed within 0.05 eV on a centre and 1 point on a share nine times in ten, but another choice of orbitals often changes a share by 10 to 60% of itself, and typically moves a centre by 0.1 eV, or by 0.3 for an early metal's d and 0.7 for a metal's p."}, "notes": ["Our DFT code projects the states on free atoms' orbitals, made orthogonal by Löwdin's method, and our own script averages over energy, so counts and shares are approximate.", "A shell's centre is the mean energy of the middle 80% of its filled states, over all its element's atoms, and its marks are the means around their 10% and 90% points. Its count includes its share of the bonds, so a formally empty shell has one too.", "Energies are from the Fermi level, and states are counted down to −12 eV, or −17 for W 5d. A shell may have gaps between its marks, so its centre is a mean and needn't be a level. Weight in a distant band can pull a mark far out, and the centre too.", "Densities of states are of both spins, and are converged to about 5%, except beside narrow peaks and in dips. Those at the Fermi level are averaged over about 0.1 eV, so beside a steep edge they take in its tail.", "The rest of the states lies in shells that aren't named, such as most elements' outer s, or in no orbital, as between the atoms. Most metals' empty p shells aren't projected on, so their neighbours' counts and shares take in part of that weight.", "These states are calculated without spin–orbit coupling, which would split Ir 5d and W 5d.", "The remaining notes are on the crystal's structure and ground state.", "r²SCAN can give a metal moments that are too large, or that the real one lacks, and can choose the wrong order."], "structure": {"cell": {"a": 3.915, "b": 7.711, "c": 11.713}, "sites": [["W", "2a", 0, 0, 0], ["W", "4i", 0, 0, 0.3301], ["W", "4j", 0.5, 0, 0.1674], ["Mn", "2d", 0.5, 0, 0.5], ["Ir", "4h", 0, 0.2492, 0.5], ["Ir", "8l", 0, 0.2501, 0.1671]], "relaxed_in": "r²SCAN", "starting_structure": "a calculated one from the Alexandria database"}, "values": {"filled_shells": {"W 5d": {"electrons_per_atom": 4.9, "centre_eV": -3.34, "lower_mark_eV": -6.3, "upper_mark_eV": -0.7}, "Mn 3d": {"electrons_per_atom": 5.6, "centre_eV": -2.75, "lower_mark_eV": -5.1, "upper_mark_eV": -0.8}, "Ir 5d": {"electrons_per_atom": 7.9, "centre_eV": -3.68, "lower_mark_eV": -6.2, "upper_mark_eV": -1.2}}, "states_at_the_fermi_level_per_eV_per_atom": 0.42, "mean_states_per_eV_per_atom_in_ranges_from_the_fermi_level": {"−1.5 to 0 eV": 0.83, "−0.3 to 0 eV": 0.53, "0 to 0.3 eV": 0.48, "0 to 1.5 eV": 0.64}, "shares_at_the_fermi_level_percent": {"W 5d": 48, "Ir 5d": 33, "Mn 3d": 10, "the rest": 10}, "states_at_the_fermi_level_per_eV_per_atom_of_its_element": {"W 5d": 0.48, "Mn 3d": 0.49, "Ir 5d": 0.28}}, "ground_state": {"method": "r²SCAN", "program": "our DFT code", "energy_above_hull_meV_per_atom": 49, "magnetic_order": "antiferromagnetic"}, "notes_on_the_results": {"notes": ["Within 1.5 eV of the Fermi level the density of states, per eV and atom and averaged over about 0.1 eV, is highest (1.15) at the lower end of that range. Within 1.5 eV of the Fermi level it is lowest (0.42) at the Fermi level."]}, "run_times": {"this_property": ["Our DFT code, r²SCAN single point with density of states (24 atoms, 135 k-points, 918-point k-mesh for the density of states, spin-polarised): 4.2 min on 16 vCPUs (Intel Xeon)."]}}